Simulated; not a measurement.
{"formula": "BaCaTe4", "space_group": "P4/nbm", "property": "point defect", "of": {"defect": "Ca vacancy"}, "method": {"name": "HSE06 supercell at one k-point, with the atoms held where r²SCAN+rVV10 left them after a search in PBEsol, and corrected for its size", "program": "VASP 6.6.1, with our DFT code for the band gap and the permittivities, and pydefect 0.10.1 for the correction", "known_error": "This sort of defect wasn't checked systematically, but donors' levels deeper than 0.1 eV were 0.3 eV from measured ones on average, and anion vacancies' 0.5 eV."}, "notes": ["Charges from +2 to −2 were calculated, in a supercell of 48 atoms whose images lie 13.0 Å apart. There, at one mean-value k-point, away from Γ, VASP relaxed 15 defect structures with PBEsol, and then, with r²SCAN+rVV10, the best at each charge that the defect held. A relaxation stops, often at its first step in the second functional, once it is predicted to gain under 4 meV more in the first or 8 meV in the second, and that gain is counted. One that runs out of steps may have up to 50 meV left. The size correction (after Kumagai and Oba) uses a static permittivity of 10.6 to 14.0 by axis."], "caution": "Some of these results are doubtful; see the notes after them.", "structure": {"origin_choice": 2, "cell": {"a": 7.005, "c": 8.461}, "sites": [["Ba", "2a", 0.25, 0.25, 0], ["Ca", "2b", 0.25, 0.25, 0.5], ["Te", "8m", 0.1091, 0.8909, 0.2734]], "relaxed_in": "r²SCAN+rVV10", "starting_structure": "a calculated one from the Alexandria database"}, "values": {"host_band_gap_eV": 0.85, "stable_charges": null, "transition_levels": [{"charges": "0/-1", "above_valence_band_eV": null, "below_conduction_band_eV": null}, {"charges": "-1/-2", "above_valence_band_eV": null, "below_conduction_band_eV": null}]}, "ground_state": {"method": "r²SCAN+rVV10", "program": "our DFT code", "energy_above_hull_meV_per_atom": 34, "magnetic_order": "none"}, "notes_on_the_results": {"notes": ["VASP then ran HSE06 on one of the defect's structures and on the perfect cell, with the atoms held. Those are the states that were stable in r²SCAN or might become so, and the hybrid hasn't tested any other charge. The valence-band top is the perfect cell's highest level, moved by r²SCAN's step from its k-point to the true top, and the gap of 0.9 eV is HSE06's by our DFT code. These values leave out spin–orbit coupling, which narrows the ground state's gap by 0.05 eV.", "As the Fermi level rises through the gap, the defect's charge seems to go from 0 to −1, then −2. (0/−1) isn't settled: at a charge of 0, a further hole may well be held like the one before it, but this method can't show by how much. (−1/−2) isn't settled: at a charge of −1, its hole might trap itself in so polar a crystal, and no distortion that would trap it was calculated. It isn't known whether the defect can turn positive.", "Counting from the valence-band top, the study from r²SCAN+rVV10's energies, in the same gap, has (0/−1) not settled; (−1/−2) not settled. Not all of that study's levels are settled.", "At a charge of −2, its 8 nearest Te (at first 3.31 Å away) move by up to 0.1 Å outwards and 0.1 Å inwards.", "The study in r²SCAN has these doubts, which the hybrid hasn't tested. Two or more of the vacancy's holes can bond the anions around it in many ways, and the search began from few of those. In our tests on cations' vacancies a wider one lowered some states by over 1 eV, and changed the stable charges of 25 of 38, mostly by adding a positive one low in the gap. So at the charges that hold that many holes the energy may be too high, and a stable charge or a level may be missing or wrong.", "The remaining notes are on the crystal's structure and ground state.", "In r²SCAN+rVV10, a gap as narrow as this crystal's is often half the real one, or less."]}, "run_times": {"this_property": ["Our DFT code, r²SCAN single point, 2 runs (12 atoms): 8 s (36 k-points) and 15 s (96 k-points) on 4 vCPUs.", "Our DFT code, r²SCAN single point with band energies, 3 runs (12 atoms): from 11 s (54 k-points, bands at 4 k-points) to 2.0 min (64 k-points, bands at 39 k-points) on 4 vCPUs, summing to 2.4 min.", "Our DFT code, HSE06 single point with band energies (12 atoms, 32 k-points, bands at 1 k-point): 91 s on 16 vCPUs (Intel Xeon 6975P-C).", "Our DFT code, r²SCAN DFPT Γ-point phonons, permittivity and Born charges with their ground state (12 atoms, 64 k-points, further k-points of its own for the field's response): 81 s on 16 vCPUs (AMD EPYC).", "pydefect, finite-size charge corrections, 16 runs: 2 to 3 s each on 4 vCPUs, summing to 45 s.", "Its runs, timed or not, include those on the perfect crystal, and the semilocal search for the defect's structures."]}}